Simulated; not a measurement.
{"formula": "TlInGaBr3", "space_group": "P2_1/m", "property": "orbital make-up of the electronic states", "method": {"name": "r²SCAN+rVV10, with Löwdin's projections of the states", "program": "our DFT code", "known_error": "In our tests on 61 crystals, our DFT code and VASP agreed within 0.05 eV on a centre and 1 point on a share nine times in ten, but another choice of orbitals often changes a share by 10 to 60% of itself, and typically moves a centre by 0.1 eV, or by 0.3 for an early metal's d and 0.7 for a metal's p."}, "notes": ["Our DFT code projects the states on free atoms' orbitals, made orthogonal by Löwdin's method, and our own script averages over energy, so counts and shares are approximate.", "A shell's centre is the mean energy of the middle 80% of its filled states, over all its element's atoms, and its marks are the means around their 10% and 90% points. Its count includes its share of the bonds, so a formally empty shell has one too.", "Energies are from the valence-band top, and states are counted down to −17 eV. A shell may have gaps between its marks, so its centre is a mean and needn't be a level. Weight in a distant band can pull a mark far out, and the centre too.", "The shares of the highest filled and the lowest empty state are means over any states that are degenerate with them. Those within 0.3 eV can differ, since a flatter band nearby can outweigh that state.", "The rest of the states lies in shells that aren't named, such as most elements' outer s, or in no orbital, as between the atoms.", "These states are calculated without spin–orbit coupling, which would split Br 4p, In 5p and Tl 6p.", "The remaining notes are on the crystal's structure and ground state.", "Without spin–orbit coupling, the gap in r²SCAN+rVV10 of a halide of Tl or Pb is typically about 10% too narrow."], "caution": "The crystal's structure or ground state is in some doubt; see the notes after the results.", "values": {"filled_shells": {"Tl 6s": {"electrons_per_atom": 1.9, "centre_eV": -5.19, "lower_mark_eV": -6.5, "upper_mark_eV": -2.2}, "Tl 6p": {"electrons_per_atom": 0.8, "centre_eV": null, "lower_mark_eV": null, "upper_mark_eV": -2.2}, "In 5s": {"electrons_per_atom": 1.8, "centre_eV": -3.48, "lower_mark_eV": -6.2, "upper_mark_eV": -1.0}, "In 5p": {"electrons_per_atom": 1.0, "centre_eV": null, "lower_mark_eV": null, "upper_mark_eV": -2.1}, "Ga 4s": {"electrons_per_atom": 1.5, "centre_eV": -5.08, "lower_mark_eV": -7.9, "upper_mark_eV": -0.8}, "Ga 4p": {"electrons_per_atom": 1.4, "centre_eV": null, "lower_mark_eV": null, "upper_mark_eV": -1.7}, "Br 4p": {"electrons_per_atom": 5.3, "centre_eV": -3.44, "lower_mark_eV": -5.5, "upper_mark_eV": -2.0}}, "shares_within_0.3_eV_of_the_valence_band_top_percent": {"Ga 4s": 32, "Br 4p": 30, "In 5s": 18, "Ga 4p": 6, "Tl 6p": 5, "In 5p": 4, "Tl 6s": 1, "the rest": 4}, "shares_within_0.3_eV_of_the_conduction_band_bottom_percent": {"Ga 4p": 39, "Tl 6p": 19, "In 5p": 18, "Br 4p": 10, "In 5s": 3, "Ga 4s": 2, "Tl 6s": 1, "the rest": 11}, "shares_of_the_highest_filled_state_percent": {"Ga 4s": 33, "Br 4p": 29, "In 5s": 18, "In 5p": 7, "Tl 6p": 3, "Ga 4p": 2, "Tl 6s": 1, "the rest": 6}, "shares_of_the_lowest_empty_state_percent": {"Tl 6p": 34, "In 5p": 28, "Ga 4p": 16, "Br 4p": 4, "Ga 4s": 4, "In 5s": 2, "the rest": 11}}, "structure": {"cell": {"a": 8.405, "b": 4.256, "c": 10.504, "beta": 87.72}, "sites": [["Tl", "2e", 0.272, 0.25, 0.0876], ["In", "2e", 0.8394, 0.25, 0.3191], ["Ga", "2e", 0.5888, 0.25, 0.5459], ["Br", "2e", 0.0094, 0.25, 0.8492], ["Br", "2e", 0.1901, 0.25, 0.4048], ["Br", "2e", 0.4745, 0.25, 0.7819]], "relaxed_in": "r²SCAN+rVV10", "starting_structure": "a calculated one from the Alexandria database"}, "ground_state": {"method": "r²SCAN+rVV10", "program": "our DFT code", "energy_above_hull_meV_per_atom": 78, "magnetic_order": "none"}, "notes_on_the_results": {"notes": ["Part of Tl 6p lies far down, among the s bands, which pull its lower mark down to −15.8 eV, and can pull its centre too, which comes out at −5.51 eV, so neither is given as a value.", "Part of In 5p lies far down, among the s bands, which pull its lower mark down to −15.7 eV, and can pull its centre too, which comes out at −5.38 eV, so neither is given as a value.", "Part of Ga 4p lies far down, among the s bands, which pull its lower mark down to −13.6 eV, and can pull its centre too, which comes out at −4.86 eV, so neither is given as a value.", "The remaining notes are on the crystal's structure and ground state.", "The crystal's relaxation moved far from the starting structure."]}, "run_times": {"this_property": ["Our DFT code, r²SCAN+rVV10 single point with density of states (12 atoms, 54 k-points, 546-point k-mesh for the density of states): 44 s on 16 vCPUs (Intel Xeon)."]}}